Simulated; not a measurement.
{"formula": "CsSbS2", "space_group": "P2_1/c", "property": "band gap", "method": {"name": "HSE06, without phonons or spin–orbit coupling, but for the values that name the coupling", "program": "dft", "known_error": "In our tests on 150 semiconductors to which it gave 1 to 4 eV, HSE06 missed the measured gap by 0.3 eV on average, and was up to about 1 eV too narrow in ionic ones."}, "notes": ["HSE06's band edges were sought on its k-mesh, at points where the ground state's bands lie at or near their edges, and where its own levels pointed to a narrower gap. So a place that symmetry doesn't fix is usually taken from those bands, and is only rough.", "The change that spin–orbit coupling makes to the gap is from HSE06 made self-consistent with it.", "Coordinates of k are in the reciprocal axes of the conventional cell."], "structure": {"cell": {"a": 7.539, "b": 9.802, "c": 7.121, "beta": 102.32}, "sites": [["Cs", "4e", 0.1564, 0.0688, 0.2896], ["Sb", "4e", 0.4059, 0.6675, 0.3617], ["S", "4e", 0.1849, 0.7452, 0.547], ["S", "4e", 0.3174, 0.0655, 0.8019]], "relaxed_in": "r²SCAN+rVV10", "starting_structure": "a measured one from the Crystallography Open Database"}, "values": {"band_gap_eV": 2.62, "gap_type": "indirect", "valence_top_at": "near k = (0.05, 0, 0.34)", "conduction_bottom_at": "near k = (0.33, 0, 0)", "least_direct_gap_eV": 2.79, "least_direct_gap_at": "near k = (0.5, 0.25, 0)", "band_gap_with_spin_orbit_eV": 2.6, "least_direct_gap_with_spin_orbit_eV": 2.76}, "ground_state": {"method": "r²SCAN+rVV10", "program": "dft", "energy_above_hull_meV_per_atom": 0, "band_gap_eV": 2.15, "band_gap_with_spin_orbit_eV": 2.13, "magnetic_order": "none"}, "run_times": {"this_property": ["HSE06 single point with band energies, 2 runs (16 atoms): 27 s (8 k-points, bands at 3 k-points) and 32 s (20 k-points, bands at 10 k-points) on 16 vCPUs (AMD EPYC).", "HSE06+SOC single point with band energies (16 atoms, 8 k-points, bands at 3 k-points): 1.7 min on 32 vCPUs (AMD EPYC).", "Together these used 70 vCPU-minutes."]}}